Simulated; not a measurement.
{"formula": "Cs2AuH5", "space_group": "I4mm", "property": "effective masses", "method": {"name": "r²SCAN without spin–orbit coupling or phonons, as the bare bands' conductivity masses, averaged over each edge's carriers at 300 K", "program": "The DFT code and BoltzTraP2 26.3.1", "known_error": "In our tests against HSE06 with spin–orbit coupling, r²SCAN's mean masses were 8% off for the electrons of 12 semiconductors and 13% off for the holes of nine, which were mostly too light."}, "notes": ["A carrier's mass is the harmonic mean over directions.", "The distance to the next band is the least at one k-point, among the states within 0.1 eV of the edge.", "Spin–orbit coupling on its heavy atoms can change the masses markedly.", "Coordinates of k are in the reciprocal axes of the conventional cell.", "The remaining notes are on the crystal's structure and ground state.", "The gap in r²SCAN is typically 20 to 30% too narrow, by our tests."], "structure": {"cell": {"a": 6.28, "c": 9.416}, "sites": [["Cs", "4b", 0, 0.5, 0], ["Au", "2a", 0, 0, 0.2383], ["H", "2a", 0, 0, 0.0325], ["H", "8c", 0.1836, 0.1836, 0.2534]], "relaxed_in": "r²SCAN", "starting_structure": "a calculated one from the Alexandria database"}, "values": {"electron_mass_mₑ": 0.87, "electron_masses_by_direction_mₑ": {"in the ab plane": 0.65, "along c": 2.5}, "electron_density_of_states_mass_mₑ": 1.5, "effective_density_of_conduction_states_at_300_K_per_cm3": 4.5e+19, "conduction_bottom_at": "zone-boundary point k = (0.5, 0.5, 0.5)", "distance_to_the_next_conduction_band_eV": 2.15, "hole_mass_mₑ": 1.8, "hole_masses_by_direction_mₑ": {"in the ab plane": 1.2, "along c": 34}, "hole_density_of_states_mass_mₑ": 3.7, "effective_density_of_valence_states_at_300_K_per_cm3": 1.8e+20, "valence_top_at": "zone-boundary point k = (0.5, 0.5, 0.5)", "distance_to_the_next_valence_band_eV": 2.5}, "ground_state": {"method": "r²SCAN", "program": "dft", "energy_above_hull_meV_per_atom": 8, "magnetic_order": "none"}, "run_times": {"this_property": ["r²SCAN single point with band energies (8 atoms, 75 k-points, bands at 40 k-points): 14 s on 4 vCPUs (AMD EPYC).", "r²SCAN single point with band energies, 4 runs (8 atoms, 75 k-points): from 6 s to 11 s (both of those: bands at 320 k-points) on 16 vCPUs, summing to 33 s.", "BoltzTraP2, band interpolation and Boltzmann transport (8 atoms, 2 bands, 338 irreducible k-points): 4 s on 4 vCPUs (AMD EPYC).", "Together these used 10 vCPU-minutes."]}}